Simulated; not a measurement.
{"material": "amorphous Mg₀.₈Zr₀.₂O₁.₂ on 4H-SiC", "family": "amorphous insulators on GaN and silicon carbide", "design": {"channel": "4H-SiC", "host": "Mg", "guest": "Zr", "share": 0.2, "nitrogen": 0}, "what": "one cell of amorphous Mg₀.₈Zr₀.₂O₁.₂", "formula": "Mg44Zr11O66", "method": "Quenched from the melt with the learned potential PET-MAD, which also gave the vibrations, and relaxed with its cell in r²SCAN (our DFT code). The gap with vibrations is from one snapshot, so its difference from the gap at rest is noisy. A gap is at Γ. It passes over one filled level for every 20 anions, and up to as many empty ones that are spread over fewer than ten atoms. The optical permittivity is from r²SCAN in VASP.", "check_against_measurements": {"summary": "Barriers for holes were compared with 18 photoemission values from three groups, mostly of simple oxides on GaN. A change of insulator within one group's values was 0.63 eV off, against 1.03 eV for predicting no change, but among the metal oxides alone it was hardly better than predicting no change. Barriers for electrons failed the same check (1.6 eV off, no better than no change), and oxynitrides, the interface's own dipole and the other properties are unchecked.", "properties": {"barrier for holes": {"bar": "missed, with an error in a change of 0.63 eV, where 0.5 was allowed and predicting no change gives 1.03", "least_change_taken_as_resolved": "0.65 eV"}}, "failed": {"barrier for electrons": "an error in a change of 1.63 eV, against a bar of 0.50 and 1.60 for predicting no change"}}, "caveats": ["The hybrid's gaps of these glasses can miss those of real films by about 2 eV either way. Silica's is 9.9 eV against a measured 8.9 (Afanas'ev and Stesmans, 2000), and MgO's barriers on GaN are 2.3 eV for holes and 0.1 for electrons, against a measured 1.2 and 2.8 (Supardan and colleagues, 2019)."], "caution": "Some of these results are doubtful; see the notes after them.", "quench_ps": 14.4, "partly_crystallised": false, "density_g_cm3": 3.521, "optical_permittivity_zz": 3.236, "gap_ev": {"r2scan": 3.959, "hse06": 4.933, "dielectric_dependent_pbe0": 6.219, "dielectric_dependent_pbe0_with_vibrations": 5.807}, "cations": {"Mg": {"anions_around": 4.773, "median_bond_angstrom": 2.038}, "Zr": {"anions_around": 5.727, "median_bond_angstrom": 2.091}}, "largest_force_left_ev_angstrom": 0.017, "structure_from_learned_potential": {"lattice_angstrom": [[11.382, 0.0, 0.0], [0.0, 11.382, 0.0], [0.0, 0.0, 11.382]], "sites_fractional": [["O", 0.5548, 0.9047, 0.1735], ["Zr", 0.9398, 0.4868, 0.9609], ["O", 0.676, 0.308, 0.4598], ["O", 0.299, 0.6165, 0.4855], ["Mg", 0.1698, 0.9646, 0.3976], ["O", 0.291, 0.4375, 0.9023], ["Mg", 0.24, 0.1356, 0.5855], ["O", 0.8071, 0.7967, 0.225], ["Mg", 0.4946, 0.202, 0.1521], ["O", 0.3529, 0.4843, 0.6921], ["O", 0.9877, 0.2555, 0.4406], ["O", 0.94, 0.8324, 0.914], ["Mg", 0.8054, 0.3323, 0.6725], ["O", 0.4805, 0.7523, 0.0049], ["Mg", 0.6994, 0.9147, 0.2781], ["O", 0.5911, 0.1077, 0.0402], ["Mg", 0.8513, 0.1758, 0.924], ["Mg", 0.0344, 0.3667, 0.578], ["Mg", 0.2984, 0.3084, 0.7797], ["Mg", 0.8763, 0.807, 0.5783], ["Mg", 0.478, 0.7338, 0.1829], ["Zr", 0.9539, 0.1088, 0.5335], ["Mg", 0.8188, 0.6017, 0.4873], ["Mg", 0.3662, 0.2668, 0.3682], ["O", 0.29, 0.9421, 0.2632], ["Mg", 0.3107, 0.7659, 0.3775], ["Mg", 0.0014, 0.9898, 0.0224], ["O", 0.8469, 0.5711, 0.0984], ["Mg", 0.2023, 0.5411, 0.7907], ["O", 0.3108, 0.6814, 0.2192], ["O", 0.7495, 0.7757, 0.4555], ["Mg", 0.8387, 0.3584, 0.4015], ["O", 0.7041, 0.8098, 0.9701], ["O", 0.463, 0.2731, 0.8036], ["Zr", 0.1883, 0.8182, 0.1554], ["O", 0.0879, 0.0474, 0.6364], ["Mg", 0.1278, 0.2591, 0.347], ["Mg", 0.9241, 0.1006, 0.2638], ["O", 0.1338, 0.7766, 0.3346], ["O", 0.9476, 0.2367, 0.6634], ["O", 0.2388, 0.8497, 0.5145], ["O", 0.5618, 0.1164, 0.6057], ["Mg", 0.3428, 0.7694, 0.9094], ["Mg", 0.2323, 0.0995, 0.1838], ["O", 0.8134, 0.666, 0.658], ["O", 0.6015, 0.6125, 0.149], ["O", 0.6496, 0.4097, 0.7046], ["O", 0.9587, 0.6961, 0.4502], ["O", 0.2049, 0.7407, 0.0027], ["O", 0.4859, 0.8197, 0.6357], ["O", 0.9874, 0.0879, 0.8742], ["Mg", 0.0899, 0.7533, 0.8754], ["Mg", 0.7146, 0.3865, 0.8737], ["O", 0.4883, 0.1478, 0.3196], ["O", 0.7477, 0.0795, 0.2969], ["O", 0.8596, 0.2955, 0.243], ["O", 0.9889, 0.9875, 0.3926], ["Zr", 0.5663, 0.9269, 0.9923], ["O", 0.0432, 0.5897, 0.8528], ["Zr", 0.5838, 0.7904, 0.4889], ["Mg", 0.9716, 0.2662, 0.1159], ["Mg", 0.9611, 0.8164, 0.3129], ["Zr", 0.1176, 0.6968, 0.5223], ["O", 0.206, 0.2052, 0.8818], ["Mg", 0.538, 0.2863, 0.6493], ["Zr", 0.572, 0.4528, 0.4321], ["Mg", 0.305, 0.5348, 0.316], ["O", 0.7375, 0.5142, 0.3517], ["O", 0.8794, 0.106, 0.086], ["O", 0.1504, 0.9097, 0.8304], ["O", 0.0464, 0.7925, 0.6531], ["O", 0.314, 0.0367, 0.7075], ["O", 0.829, 0.9191, 0.7024], ["O", 0.7828, 0.0978, 0.544], ["Zr", 0.6358, 0.1301, 0.4378], ["O", 0.192, 0.2929, 0.6419], ["Mg", 0.2256, 0.3256, 0.0153], ["Mg", 0.0716, 0.1912, 0.767], ["Mg", 0.7194, 0.0568, 0.7048], ["Mg", 0.7315, 0.18, 0.1527], ["O", 0.6228, 0.3174, 0.1694], ["O", 0.3966, 0.9419, 0.925], ["O", 0.5197, 0.6218, 0.797], ["Mg", 0.4578, 0.4509, 0.8414], ["Mg", 0.868, 0.78, 0.0644], ["O", 0.4445, 0.3478, 0.5104], ["Mg", 0.8025, 0.7791, 0.8169], ["O", 0.885, 0.4225, 0.8036], ["O", 0.274, 0.7079, 0.7583], ["Mg", 0.4766, 0.987, 0.6953], ["O", 0.014, 0.8541, 0.1443], ["O", 0.4803, 0.7631, 0.3555], ["O", 0.5866, 0.9547, 0.4184], ["Mg", 0.7494, 0.6399, 0.233], ["Mg", 0.77, 0.4119, 0.1576], ["O", 0.5681, 0.601, 0.5442], ["Mg", 0.457, 0.9736, 0.301], ["O", 0.2375, 0.1362, 0.4137], ["O", 0.5972, 0.9992, 0.8217], ["Mg", 0.6715, 0.5777, 0.7058], ["O", 0.0796, 0.1712, 0.2113], ["O", 0.182, 0.9937, 0.0561], ["Zr", 0.2509, 0.033, 0.8946], ["O", 0.5753, 0.4585, 0.9683], ["Mg", 0.5292, 0.4537, 0.1395], ["Zr", 0.616, 0.6381, 0.9669], ["Zr", 0.4051, 0.6504, 0.6554], ["O", 0.3276, 0.2382, 0.1364], ["Mg", 0.9833, 0.946, 0.7755], ["O", 0.7291, 0.2091, 0.8083], ["Mg", 0.5744, 0.1649, 0.8758], ["Mg", 0.1983, 0.902, 0.6679], ["O", 0.1056, 0.5329, 0.6166], ["O", 0.2316, 0.3903, 0.3785], ["O", 0.0626, 0.3861, 0.0344], ["Mg", 0.2752, 0.4317, 0.5465], ["O", 0.46, 0.4595, 0.2982], ["O", 0.8786, 0.4478, 0.5516], ["O", 0.8258, 0.3361, 0.0074], ["O", 0.7561, 0.6048, 0.868], ["Mg", 0.9431, 0.5564, 0.704]]}, "structure_after_r2scan": {"lattice_angstrom": [[11.486, 0.096, -0.215], [0.096, 11.155, 0.04], [-0.215, 0.04, 11.522]], "sites_fractional": [["O", 0.5559, 0.9003, 0.1758], ["Zr", 0.9354, 0.4906, 0.9511], ["O", 0.6833, 0.3091, 0.4573], ["O", 0.3007, 0.6152, 0.4857], ["Mg", 0.1719, 0.9674, 0.3979], ["O", 0.2917, 0.4426, 0.8982], ["Mg", 0.2313, 0.1293, 0.597], ["O", 0.8098, 0.7983, 0.2255], ["Mg", 0.4914, 0.1999, 0.1529], ["O", 0.3549, 0.4856, 0.6918], ["O", 0.9859, 0.2504, 0.4357], ["O", 0.9367, 0.8323, 0.9193], ["Mg", 0.8085, 0.3396, 0.6582], ["O", 0.4821, 0.7457, 0.0009], ["Mg", 0.7023, 0.9113, 0.2879], ["O", 0.5922, 0.1053, 0.0435], ["Mg", 0.8489, 0.173, 0.928], ["Mg", 0.037, 0.3663, 0.5724], ["Mg", 0.2981, 0.3103, 0.7777], ["Mg", 0.8745, 0.8102, 0.58], ["Mg", 0.4787, 0.7301, 0.1832], ["Zr", 0.9511, 0.1049, 0.5345], ["Mg", 0.8187, 0.6071, 0.4842], ["Mg", 0.3659, 0.2548, 0.3883], ["O", 0.2878, 0.9441, 0.265], ["Mg", 0.3114, 0.7657, 0.3821], ["Mg", 0.9984, 0.9873, 0.0265], ["O", 0.8428, 0.5761, 0.0919], ["Mg", 0.203, 0.549, 0.7835], ["O", 0.3127, 0.6815, 0.2228], ["O", 0.748, 0.782, 0.4533], ["Mg", 0.8379, 0.3637, 0.3936], ["O", 0.7046, 0.8069, 0.9715], ["O", 0.4637, 0.2751, 0.8015], ["Zr", 0.189, 0.8156, 0.1595], ["O", 0.0826, 0.0463, 0.6454], ["Mg", 0.1295, 0.2556, 0.3537], ["Mg", 0.9256, 0.1134, 0.2704], ["O", 0.1364, 0.774, 0.3363], ["O", 0.9467, 0.2391, 0.6552], ["O", 0.2376, 0.8508, 0.5188], ["O", 0.5625, 0.1164, 0.6045], ["Mg", 0.3377, 0.7724, 0.914], ["Mg", 0.2307, 0.1014, 0.1755], ["O", 0.8123, 0.6668, 0.656], ["O", 0.6051, 0.6093, 0.1467], ["O", 0.6558, 0.4083, 0.6966], ["O", 0.9577, 0.6975, 0.446], ["O", 0.209, 0.7353, 0.0098], ["O", 0.4893, 0.8228, 0.631], ["O", 0.986, 0.0889, 0.8781], ["Mg", 0.0847, 0.7521, 0.8951], ["Mg", 0.7159, 0.3829, 0.8626], ["O", 0.4848, 0.1485, 0.3193], ["O", 0.7496, 0.0818, 0.3026], ["O", 0.8607, 0.3012, 0.2366], ["O", 0.9921, 0.9898, 0.3927], ["Zr", 0.5639, 0.9245, 0.9957], ["O", 0.0441, 0.5914, 0.8483], ["Zr", 0.5841, 0.7895, 0.4896], ["Mg", 0.9736, 0.2712, 0.1154], ["Mg", 0.9643, 0.8179, 0.3107], ["Zr", 0.1171, 0.6998, 0.5181], ["O", 0.2017, 0.2098, 0.8753], ["Mg", 0.5382, 0.288, 0.652], ["Zr", 0.5738, 0.4545, 0.4298], ["Mg", 0.3066, 0.5314, 0.3171], ["O", 0.7337, 0.5203, 0.3548], ["O", 0.8791, 0.1057, 0.0896], ["O", 0.1494, 0.9023, 0.8356], ["O", 0.0444, 0.7939, 0.6463], ["O", 0.3116, 0.0306, 0.7183], ["O", 0.8272, 0.9172, 0.708], ["O", 0.7823, 0.0905, 0.5475], ["Zr", 0.6375, 0.1304, 0.4391], ["O", 0.1933, 0.2954, 0.6378], ["Mg", 0.2236, 0.3319, 0.0073], ["Mg", 0.0609, 0.1963, 0.7716], ["Mg", 0.7143, 0.0551, 0.7078], ["Mg", 0.7286, 0.173, 0.1535], ["O", 0.622, 0.3148, 0.1674], ["O", 0.39, 0.9474, 0.9445], ["O", 0.5263, 0.6208, 0.7936], ["Mg", 0.4559, 0.4536, 0.8431], ["Mg", 0.8653, 0.7771, 0.0677], ["O", 0.4504, 0.3508, 0.5098], ["Mg", 0.8019, 0.779, 0.8191], ["O", 0.8914, 0.4194, 0.7956], ["O", 0.282, 0.7151, 0.7557], ["Mg", 0.4739, 0.9894, 0.693], ["O", 0.015, 0.846, 0.1438], ["O", 0.4777, 0.7684, 0.3557], ["O", 0.5879, 0.9562, 0.4185], ["Mg", 0.7521, 0.6397, 0.2314], ["Mg", 0.7647, 0.4111, 0.1409], ["O", 0.5678, 0.6017, 0.5437], ["Mg", 0.4576, 0.9683, 0.3003], ["O", 0.2394, 0.1332, 0.4287], ["O", 0.5891, 0.9951, 0.8252], ["Mg", 0.6731, 0.5793, 0.7036], ["O", 0.0825, 0.1731, 0.2151], ["O", 0.1752, 0.9917, 0.0557], ["Zr", 0.2442, 0.0341, 0.8984], ["O", 0.5804, 0.4544, 0.9668], ["Mg", 0.5273, 0.4538, 0.1378], ["Zr", 0.6218, 0.6351, 0.9662], ["Zr", 0.4085, 0.6531, 0.6545], ["O", 0.3267, 0.2306, 0.1156], ["Mg", 0.9837, 0.9451, 0.7779], ["O", 0.7248, 0.2029, 0.8133], ["Mg", 0.573, 0.1638, 0.8798], ["Mg", 0.1994, 0.89, 0.6767], ["O", 0.1093, 0.535, 0.6147], ["O", 0.2351, 0.3867, 0.3798], ["O", 0.0612, 0.3895, 0.0301], ["Mg", 0.2765, 0.4347, 0.5462], ["O", 0.4632, 0.4654, 0.2942], ["O", 0.8845, 0.4523, 0.545], ["O", 0.8277, 0.3396, 0.9988], ["O", 0.7593, 0.5982, 0.8657], ["Mg", 0.9483, 0.5581, 0.6969]]}, "notes_on_the_results": {"known_limit": "Against 12 measured cases on GaN and SiC, ten of this method's conduction edges were within about 0.8 eV, as often high as low. MgO's was about 3 eV too low, and that of an oxide of Al and Ti 1.5 eV too high. So a change in the barrier for electrons between insulators was no better than predicting none. "}, "run_times": ["r²SCAN and HSE06 on the channel's crystal in our DFT code (8 atoms): 8 s on 16 vCPUs (Intel Xeon).", "melt, quench and vibrations of the glass with PET-MAD, 6 runs (121 atoms): 2,193 to 2,512 s each on 4 vCPUs (AMD EPYC).", "r²SCAN relaxation of the glass in our DFT code, 6 runs (121 atoms): 112 to 251 s each on 16 vCPUs (AMD EPYC, Intel Xeon).", "levels of the glass in our DFT code, once with HSE06 and twice with dielectric-dependent PBE0, 6 runs (121 atoms): 283 to 977 s each on 16 vCPUs (AMD EPYC, Intel Xeon).", "melt and quench of the insulator on the channel with PET-MAD, 10 runs (290 atoms): 828 to 1,618 s each on 16 vCPUs (AMD EPYC, Intel Xeon).", "r²SCAN relaxation of the stack in our DFT code, 10 runs (386 atoms): 156 to 354 s each on 16 vCPUs (AMD EPYC, Intel Xeon)."]}